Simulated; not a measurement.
{"formula": "Y2MnNi3As4", "space_group": "P-4m2", "property": "orbital make-up of the electronic states", "method": {"name": "r²SCAN, with Löwdin's projections of the states", "program": "our DFT code", "known_error": "In our tests on 61 crystals, our DFT code and VASP agreed within 0.05 eV on a centre and 1 point on a share nine times in ten, but another choice of orbitals often changes a share by 10 to 60% of itself, and typically moves a centre by 0.1 eV, or by 0.3 for an early metal's d and 0.7 for a metal's p."}, "notes": ["Our DFT code projects the states on free atoms' orbitals, made orthogonal by Löwdin's method, and our own script averages over energy, so counts and shares are approximate.", "A shell's centre is the mean energy of the middle 80% of its filled states, over all its element's atoms, and its marks are the means around their 10% and 90% points. Its count includes its share of the bonds, so a formally empty shell has one too.", "Energies are from the Fermi level, and states are counted down to −12 eV, or −17 for Y 4d, As 4s and As 4p. A shell may have gaps between its marks, so its centre is a mean and needn't be a level. Weight in a distant band can pull a mark far out, and the centre too.", "Densities of states are of both spins, and are converged to about 5%, except beside narrow peaks and in dips. Those at the Fermi level are averaged over about 0.1 eV, so beside a steep edge they take in its tail.", "The rest of the states lies in shells that aren't named, such as most elements' outer s, or in no orbital, as between the atoms. Most metals' empty p shells aren't projected on, so their neighbours' counts and shares take in part of that weight.", "The d shell of Y is wide enough to take in part of the neighbours' states, so its weight in the filled states and at the Fermi level can be too high.", "The remaining notes are on the crystal's structure and ground state.", "r²SCAN can give a metal moments that are too large, or that the real one lacks, and can choose the wrong order."], "values": {"filled_shells": {"Y 4d": {"electrons_per_atom": 2.2, "centre_eV": null, "lower_mark_eV": null, "upper_mark_eV": -0.7}, "Mn 3d": {"electrons_per_atom": 5.6, "centre_eV": -2.99, "lower_mark_eV": -4.8, "upper_mark_eV": -0.9}, "Ni 3d": {"electrons_per_atom": 8.9, "centre_eV": -2.29, "lower_mark_eV": -4.2, "upper_mark_eV": -1.0}, "As 4s": {"electrons_per_atom": 1.6, "centre_eV": -12.13, "lower_mark_eV": -13.8, "upper_mark_eV": -6.9}, "As 4p": {"electrons_per_atom": 3.8, "centre_eV": -4.55, "lower_mark_eV": -6.8, "upper_mark_eV": -1.5}}, "states_at_the_fermi_level_per_eV_per_atom": 0.37, "mean_states_per_eV_per_atom_in_ranges_from_the_fermi_level": {"−1.5 to 0 eV": 0.63, "−0.3 to 0 eV": 0.43, "0 to 0.3 eV": 0.3, "0 to 1.5 eV": 0.44}, "shares_at_the_fermi_level_percent": {"Ni 3d": 41, "As 4p": 24, "Y 4d": 14, "Mn 3d": 12, "As 4s": 4, "the rest": 5}, "states_at_the_fermi_level_per_eV_per_atom_of_its_element": {"Y 4d": 0.25, "Mn 3d": 0.46, "Ni 3d": 0.5, "As 4s": 0.04, "As 4p": 0.22}}, "structure": {"cell": {"a": 4.127, "c": 9.687}, "sites": [["Y", "2g", 0, 0.5, 0.2602], ["Mn", "1a", 0, 0, 0], ["Ni", "1b", 0.5, 0.5, 0], ["Ni", "2g", 0, 0.5, 0.6179], ["As", "1c", 0.5, 0.5, 0.5], ["As", "1d", 0, 0, 0.5], ["As", "2g", 0, 0.5, 0.8587]], "relaxed_in": "r²SCAN", "starting_structure": "a calculated one from the Alexandria database"}, "ground_state": {"method": "r²SCAN", "program": "our DFT code", "energy_above_hull_meV_per_atom": 113, "magnetic_order": "antiferromagnetic"}, "notes_on_the_results": {"notes": ["Part of Y 4d lies far down, among the s bands, which pull its lower mark down to −9.9 eV, and can pull its centre too, which comes out at −3.38 eV, so neither is given as a value.", "Within 1.5 eV of the Fermi level the density of states, per eV and atom and averaged over about 0.1 eV, is highest (1.18) at the lower end of that range. Within 1.5 eV of the Fermi level it is lowest (0.29) at +0.25 eV."]}, "run_times": {"this_property": ["Our DFT code, r²SCAN single point with density of states (20 atoms, 7×7×7 k-mesh, 12×12×12 k-mesh for the density of states, spin-polarised): 5.2 min on 16 vCPUs (AMD EPYC)."]}}